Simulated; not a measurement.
{"formula": "RbNiPaSe3", "space_group": "Cmcm", "property": "electric field gradients and quadrupole couplings", "method": {"name": "r²SCAN+rVV10", "program": "our DFT code", "known_error": "In our tests on 74 crystals, 83 quadrupole couplings of various elements lay typically 10% from the measured ones, and within 25% four times in five, though small ones can be far off."}, "notes": ["The gradients are for atoms at rest. Vzz is the tensor's principal value of largest size. A coupling is the size of eQVzz/h, for the isotope's tabulated quadrupole moment Q (Stone, IAEA, INDC(NDS)-0833, 2021). A site's number counts its element's sites in the structure's order.", "Spin–orbit coupling is left out, which can move the gradients at and beside Pa. In our tests it moved some heavy elements' by next to nothing, and Bi's in Bi₂Se₃ by over half.", "The gradient at Ni is less sure than the known error says. In our repeats of gradients over 0.3 × 10²¹ V/m² that passed our other checks, our DFT code's and VASP's sizes differed by over a quarter at 17 of 48 sites of Ni and 12 of 44 of Ir, against 4% of all others.", "The remaining notes are on the crystal's structure and ground state.", "Few compounds of Pa have been made, so a missing competing phase is likelier than usual.", "With spin–orbit coupling a gap in r²SCAN+rVV10 is usually too narrow, so it needn't be nearer the real one than the gap without."], "caution": "The crystal's structure or ground state is in some doubt; see the notes after the results.", "structure": {"cell": {"a": 4, "b": 15.139, "c": 10.347}, "sites": [["Rb", "4c", 0, 0.2584, 0.25], ["Ni", "4c", 0, 0.5276, 0.25], ["Pa", "4a", 0, 0, 0], ["Se", "4c", 0, 0.9373, 0.25], ["Se", "8f", 0, 0.3771, 0.5665]], "relaxed_in": "r²SCAN+rVV10", "starting_structure": "a calculated one from the Alexandria database"}, "values": {"sites": {"Rb": {"Vzz_1e21_V_per_m2": -2.51, "asymmetry": 0.68, "Vzz_axis": "along b", "isotope": "87Rb", "quadrupole_coupling_size_MHz": 8.12, "highest_NQR_line_MHz": 4.36}, "Ni": {"Vzz_1e21_V_per_m2": 2.69, "asymmetry": 0.15, "isotope": "61Ni", "quadrupole_coupling_size_MHz": 10.6, "highest_NQR_line_MHz": 5.3}, "Pa": {"Vzz_1e21_V_per_m2": null}, "Se1": {"Vzz_1e21_V_per_m2": 10.4, "asymmetry": 0.72}, "Se2": {"Vzz_1e21_V_per_m2": 9.51, "asymmetry": 0.02}}}, "ground_state": {"method": "r²SCAN+rVV10", "program": "our DFT code", "energy_above_hull_meV_per_atom": 0, "magnetic_order": "none"}, "notes_on_the_results": {"notes": ["In 10²¹ V/m², Vzz comes out as +14.3 (asymmetry 0.25) at Pa. That isn't given as a value, since the f shell may be partly filled, and this calculation can't be relied on for which of its orbitals are filled.", "The remaining notes are on the crystal's structure and ground state.", "At its size, the gap in r²SCAN+rVV10 is typically 20 to 40% too narrow, by our tests, and can be under half the real one."]}, "run_times": {"this_property": ["Our DFT code, r²SCAN+rVV10 single point with electric field gradients (12 atoms, 120 k-points): 64 s on 4 vCPUs (Intel Xeon)."]}}